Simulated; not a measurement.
{"formula": "CaHPO4", "space_group": "P1", "property": "electric field gradients and quadrupole couplings", "method": {"name": "r²SCAN", "program": "dft", "known_error": "In our tests on 74 crystals, 83 quadrupole couplings of various elements lay typically 10% from the measured ones, and within 25% four times in five, though small ones can be far off."}, "notes": ["The gradients are for atoms at rest. Vzz is the tensor's principal value of largest size. A coupling is the size of eQVzz/h, for the isotope's tabulated quadrupole moment Q (Stone, IAEA, INDC(NDS)-0833, 2021). A site's number counts its element's sites in the structure's order.", "Our tests had no ²H. Where water or a CH₃, NH₃ or NH₄ group turns, a measured coupling is an average, and can be far smaller.", "The remaining notes are on the crystal's structure and ground state.", "The gap in r²SCAN is typically 20 to 30% too narrow, by our tests."], "caution": "Some of these results are doubtful; see the notes after them.", "values": {"sites": {"Ca1": {"Vzz_1e21_V_per_m2": 3.34, "asymmetry": 0.5, "isotope": "43Ca", "quadrupole_coupling_size_MHz": 3.29, "highest_NQR_line_MHz": 0.687}, "Ca2": {"Vzz_1e21_V_per_m2": -3.21, "asymmetry": 0.95, "isotope": "43Ca", "quadrupole_coupling_size_MHz": 3.16, "highest_NQR_line_MHz": 0.611}, "Ca3": {"Vzz_1e21_V_per_m2": 1.32, "asymmetry": 0.66, "isotope": "43Ca", "quadrupole_coupling_size_MHz": 1.3, "highest_NQR_line_MHz": 0.266}, "Ca4": {"Vzz_1e21_V_per_m2": -1.96, "asymmetry": 0.73, "isotope": "43Ca", "quadrupole_coupling_size_MHz": 1.93, "highest_NQR_line_MHz": 0.39}, "H1": {"Vzz_1e21_V_per_m2": 2.16, "asymmetry": 0.18, "isotope": "2H", "quadrupole_coupling_size_MHz": 0.149, "highest_NQR_line_MHz": 0.118}, "H2": {"Vzz_1e21_V_per_m2": 1.93, "asymmetry": 0.23, "isotope": "2H", "quadrupole_coupling_size_MHz": 0.133, "highest_NQR_line_MHz": 0.107}, "H3": {"Vzz_1e21_V_per_m2": 2.49, "asymmetry": 0.06, "isotope": "2H", "quadrupole_coupling_size_MHz": 0.172, "highest_NQR_line_MHz": 0.132}, "H4": {"Vzz_1e21_V_per_m2": 1.94, "asymmetry": 0.21, "isotope": "2H", "quadrupole_coupling_size_MHz": 0.134, "highest_NQR_line_MHz": 0.108}, "P1": {"Vzz_1e21_V_per_m2": 4.02, "asymmetry": 0.42}, "P2": {"Vzz_1e21_V_per_m2": 4.84, "asymmetry": 0.28}, "P3": {"Vzz_1e21_V_per_m2": 3.6, "asymmetry": 0.38}, "P4": {"Vzz_1e21_V_per_m2": 4.01, "asymmetry": 0.39}, "O1": {"Vzz_1e21_V_per_m2": 8.18, "asymmetry": 0.19, "Vzz_axis": "towards a neighbouring P", "isotope": "17O", "quadrupole_coupling_size_MHz": 5.06, "highest_NQR_line_MHz": 1.51}, "O2": {"Vzz_1e21_V_per_m2": 7.99, "asymmetry": 0.14, "Vzz_axis": "towards a neighbouring P", "isotope": "17O", "quadrupole_coupling_size_MHz": 4.95, "highest_NQR_line_MHz": 1.48}, "O3": {"Vzz_1e21_V_per_m2": 8.07, "asymmetry": 0.16, "Vzz_axis": "towards a neighbouring P", "isotope": "17O", "quadrupole_coupling_size_MHz": 5.0, "highest_NQR_line_MHz": 1.49}, "O4": {"Vzz_1e21_V_per_m2": 8.08, "asymmetry": 0.13, "Vzz_axis": "towards a neighbouring P", "isotope": "17O", "quadrupole_coupling_size_MHz": 5.0, "highest_NQR_line_MHz": 1.5}, "O5": {"Vzz_1e21_V_per_m2": 11.1, "asymmetry": 0.98, "isotope": "17O", "quadrupole_coupling_size_MHz": 6.88, "highest_NQR_line_MHz": 1.83}, "O6": {"Vzz_1e21_V_per_m2": 8.17, "asymmetry": 0.2, "Vzz_axis": "towards a neighbouring P", "isotope": "17O", "quadrupole_coupling_size_MHz": 5.06, "highest_NQR_line_MHz": 1.5}, "O7": {"Vzz_1e21_V_per_m2": 8.21, "asymmetry": 0.28, "Vzz_axis": "towards a neighbouring P", "isotope": "17O", "quadrupole_coupling_size_MHz": 5.08, "highest_NQR_line_MHz": 1.5}, "O8": {"Vzz_1e21_V_per_m2": 8.14, "asymmetry": 0.45, "Vzz_axis": "towards a neighbouring P", "isotope": "17O", "quadrupole_coupling_size_MHz": 5.04, "highest_NQR_line_MHz": 1.46}, "O9": {"Vzz_1e21_V_per_m2": 8.01, "asymmetry": 0.36, "Vzz_axis": "towards a neighbouring P", "isotope": "17O", "quadrupole_coupling_size_MHz": 4.96, "highest_NQR_line_MHz": 1.45}, "O10": {"Vzz_1e21_V_per_m2": -9.86, "asymmetry": 0.97, "Vzz_axis": "at 89° to the line to its nearest atom, an H", "isotope": "17O", "quadrupole_coupling_size_MHz": 6.1, "highest_NQR_line_MHz": 1.62}, "O11": {"Vzz_1e21_V_per_m2": 7.76, "asymmetry": 0.42, "Vzz_axis": "towards a neighbouring P", "isotope": "17O", "quadrupole_coupling_size_MHz": 4.8, "highest_NQR_line_MHz": 1.4}, "O12": {"Vzz_1e21_V_per_m2": 11.1, "asymmetry": 0.69, "Vzz_axis": "at 30° to the line to its nearest atom, an H", "isotope": "17O", "quadrupole_coupling_size_MHz": 6.84, "highest_NQR_line_MHz": 1.9}, "O13": {"Vzz_1e21_V_per_m2": 8.03, "asymmetry": 0.59, "Vzz_axis": "towards a neighbouring P", "isotope": "17O", "quadrupole_coupling_size_MHz": 4.97, "highest_NQR_line_MHz": 1.41}, "O14": {"Vzz_1e21_V_per_m2": 8.18, "asymmetry": 0.3, "Vzz_axis": "towards a neighbouring P", "isotope": "17O", "quadrupole_coupling_size_MHz": 5.06, "highest_NQR_line_MHz": 1.49}, "O15": {"Vzz_1e21_V_per_m2": 7.81, "asymmetry": 0.22, "Vzz_axis": "towards a neighbouring P", "isotope": "17O", "quadrupole_coupling_size_MHz": 4.83, "highest_NQR_line_MHz": 1.44}, "O16": {"Vzz_1e21_V_per_m2": 11.1, "asymmetry": 0.95, "Vzz_axis": "at 35° to the line to its nearest atom, an H", "isotope": "17O", "quadrupole_coupling_size_MHz": 6.89, "highest_NQR_line_MHz": 1.84}}}, "structure": {"cell": {"a": 6.63, "b": 6.913, "c": 7.003, "alpha": 75.92, "beta": 83.64, "gamma": 88.43}, "sites": [["Ca", "1a", 0, 0, 0], ["Ca", "1a", 0.1229, 0.4108, 0.5453], ["Ca", "1a", 0.395, 0.8995, 0.6055], ["Ca", "1a", 0.7236, 0.5485, 0.939], ["H", "1a", 0.3056, 0.2559, 0.218], ["H", "1a", 0.5622, 0.7005, 0.2961], ["H", "1a", 0.6759, 0.2366, 0.8138], ["H", "1a", 0.8261, 0.1736, 0.3173], ["P", "1a", 0.1833, 0.5012, 0.986], ["P", "1a", 0.5034, 0.9983, 0.0608], ["P", "1a", 0.6124, 0.4059, 0.4768], ["P", "1a", 0.9389, 0.9171, 0.5476], ["O", "1a", 0.0389, 0.6697, 0.0111], ["O", "1a", 0.0494, 0.0586, 0.6408], ["O", "1a", 0.0682, 0.3559, 0.9012], ["O", "1a", 0.0823, 0.7486, 0.5205], ["O", "1a", 0.2293, 0.3877, 0.2053], ["O", "1a", 0.3497, 0.9857, 0.9214], ["O", "1a", 0.3826, 0.5702, 0.8622], ["O", "1a", 0.4075, 0.0442, 0.252], ["O", "1a", 0.444, 0.2551, 0.5583], ["O", "1a", 0.5018, 0.6173, 0.4319], ["O", "1a", 0.6444, 0.816, 0.1], ["O", "1a", 0.6621, 0.177, 0.9615], ["O", "1a", 0.7299, 0.3813, 0.2838], ["O", "1a", 0.7374, 0.8486, 0.6676], ["O", "1a", 0.7601, 0.4045, 0.6313], ["O", "1a", 0.8982, 0.0382, 0.3293]], "relaxed_in": "r²SCAN", "starting_structure": "a calculated one from the Materials Project"}, "ground_state": {"method": "r²SCAN", "program": "dft", "energy_above_hull_meV_per_atom": 0, "magnetic_order": "none"}, "notes_on_the_results": {"notes": ["By Löwdin's projections, O12's p orbital along the axis of Vzz holds 1.48 electrons, and the two across it 1.79 each on average; O16's p orbital along the axis of Vzz holds 1.49 electrons, and the two across it 1.80 each on average; O5's p orbital along the axis of Vzz holds 1.48 electrons, and the two across it 1.80 each on average. These counts move charge from anions to cations, so they compare only between sites with like neighbours, and to about 0.03 electron. In our tests such counts followed large changes of a gradient, but not always those of about 10%.", "Where the asymmetry is near 1, Vzz's sign and axis say little.", "The remaining notes are on the crystal's structure and ground state.", "Learned potentials relaxed some other structures of this formula and put them higher, and DFT didn't calculate them, so one may still be lower."]}, "run_times": {"this_property": ["r²SCAN single point with electric field gradients (28 atoms, 140 k-points): 25 s on 16 vCPUs (AMD EPYC).", "r²SCAN single point (28 atoms, 140 k-points): 29 s on 16 vCPUs (AMD EPYC).", "Together these used 14 vCPU-minutes."]}}